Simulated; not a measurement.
{"formula": "NaBaBi", "space_group": "P-62m", "property": "phonon spectrum", "method": {"name": "harmonic phonons by finite displacements in r²SCAN+rVV10", "program": "The DFT code for the forces and phonopy 4.13 for the interpolation, with our own scripts for the force constants and sums", "known_error": "In our tests of r²SCAN on insulators without moments, the highest optical frequency at Γ, without any longitudinal shift, was typically 1.3% from the measured one (91 crystals) and the entropy at 298 K 1.2% (62), with nine in ten within about 6 and 4%, but one soft polar mode was 30% too low."}, "notes": ["The force constants are from frozen waves at 4 distinct wavevectors, on a superlattice that is at least 10 Å across.", "The LO–TO splitting is from Born charges and ε∞ found by perturbation theory with r²SCAN.", "The sums over the modes are given whether or not the crystal survives to each temperature, and leave out anharmonicity and thermal expansion.", "An instability between the calculated wavevectors could be missed, as could a weak one to a uniform strain.", "The Debye temperature is that of a Debye spectrum with the same mean frequency, and can lie far from the usual one, which rests on the sound waves.", "The dispersion's lines are in the reciprocal axes of the conventional cell, and run from Γ up to the wave that doubles the primitive cell. A point with * is interpolated, which is least sure for the lowest branches, and can make a real mode imaginary. At ζ = 0 the longitudinal modes have their shift for that direction.", "The vibrations are calculated without spin–orbit coupling, which can shift them with such heavy atoms.", "The remaining notes are on the crystal's structure and ground state.", "The ground state's two gaps alone don't show whether spin–orbit coupling has inverted the bands.", "Without spin–orbit coupling, the gap in r²SCAN+rVV10 of a compound of Pb, Bi or Po can be far wider than the real one, as it is in PbTe and Bi₂Te₃.", "With spin–orbit coupling a gap in r²SCAN+rVV10 is usually too narrow, unless the bands are inverted, so it needn't be nearer the real one than the gap without."], "structure": {"cell": {"a": 8.6, "c": 5.125}, "sites": [["Na", "3f", 0.2404, 0, 0], ["Ba", "3g", 0.5811, 0, 0.5], ["Bi", "1b", 0, 0, 0.5], ["Bi", "2c", "1/3", "2/3", 0]], "relaxed_in": "r²SCAN+rVV10", "starting_structure": "a measured one from the Crystallography Open Database"}, "values": {"has_imaginary_modes": false, "highest_frequency_cm-1": 175, "optical_frequencies_at_gamma_cm-1": [56, 59, 59, 63, 66, 68, 68, 70, 70, 78, 78, 84, 84, 87, 92, 134, 134, 134, 143, 143, 146, 146, 153, 173], "frequencies_at_zone_boundary_cm-1": {"M": [30, 39, 40, 43, 45, 54, 56, 57, 67, 73, 74, 74, 79, 79, 83, 86, 90, 98, 126, 132, 140, 143, 144, 151, 152, 157, 174], "L": [35, 49, 52, 55, 57, 58, 62, 64, 65, 68, 69, 74, 77, 79, 80, 82, 89, 93, 124, 130, 140, 144, 147, 148, 153, 166, 166], "A": [53, 53, 54, 54, 59, 59, 60, 62, 66, 67, 67, 72, 72, 76, 76, 82, 95, 100, 125, 129, 129, 149, 149, 150, 150, 159, 169]}, "dispersion_cm-1": {"(ζ, 0, 0)": {"ζ = 0": [0, 0, 0, 56, 59, 59, 63, 66, 68, 68, 70, 71, 78, 84, 84, 87, 92, 94, 133, 134, 143, 143, 144, 146, 148, 153, 173], "ζ = 1/4*": [18, 22, 30, 48, 53, 54, 58, 65, 68, 72, 72, 75, 77, 81, 85, 85, 92, 95, 130, 133, 141, 143, 144, 149, 153, 153, 174], "ζ = 1/2": [30, 39, 40, 43, 45, 54, 56, 57, 67, 73, 74, 74, 79, 79, 83, 86, 90, 98, 126, 132, 140, 143, 144, 151, 152, 157, 174]}, "(ζ, ζ, 0)": {"ζ = 0": [0, 0, 0, 56, 59, 59, 63, 66, 68, 68, 70, 71, 78, 84, 84, 87, 92, 94, 133, 134, 143, 143, 144, 146, 148, 153, 173], "ζ = 1/3*": [34, 34, 39, 45, 45, 48, 61, 61, 68, 69, 74, 74, 76, 81, 81, 86, 96, 96, 126, 134, 134, 144, 144, 152, 156, 156, 175], "ζ = 1/2": [30, 39, 40, 43, 45, 54, 56, 57, 67, 73, 74, 74, 79, 79, 83, 86, 90, 98, 126, 132, 140, 143, 144, 151, 152, 157, 174]}, "(0, 0, ζ)": {"ζ = 0": [0, 0, 0, 56, 59, 59, 63, 66, 68, 68, 70, 70, 78, 78, 84, 84, 92, 111, 133, 133, 134, 143, 143, 146, 146, 159, 173], "ζ = 1/4*": [32, 32, 48, 59, 59, 62, 62, 63, 63, 64, 71, 71, 76, 76, 79, 79, 96, 106, 130, 131, 131, 146, 146, 148, 148, 159, 171], "ζ = 1/2": [53, 53, 54, 54, 59, 59, 60, 62, 66, 67, 67, 72, 72, 76, 76, 82, 95, 100, 125, 129, 129, 149, 149, 150, 150, 159, 169]}}, "density_of_states": {"bin_width_cm-1": 10, "percent_of_modes": [0, 0, 1, 4, 6, 11, 12, 18, 7, 6, 0, 0, 4, 7, 10, 7, 3, 2]}, "mean_frequency_cm-1": 93, "mean_frequency_by_element_cm-1": {"Na": 141, "Ba": 74, "Bi": 63}, "debye_temperature_of_the_mean_frequency_K": 178, "widest_gap_cm-1": 13, "branch_groups": [{"branches": 18, "range_cm-1": [0, 111], "kinetic_energy_percent": {"Bi": 49, "Ba": 48}}, {"branches": 9, "range_cm-1": [124, 175], "kinetic_energy_percent": {"Na": 92}}], "zero_point_energy_meV_per_atom": 17.3, "vibrational_free_energy_meV_per_atom": {"50 K": 15, "100 K": 7, "200 K": -25, "298 K": -69, "600 K": -249, "1000 K": -548}, "vibrational_entropy_J_per_K_mol_atoms": {"50 K": 9.8, "100 K": 22.4, "200 K": 38.2, "298 K": 47.9, "600 K": 65.1, "1000 K": 77.8}, "isochoric_heat_capacity_J_per_K_mol_atoms": {"50 K": 14.6, "100 K": 21.2, "200 K": 23.9, "298 K": 24.5, "600 K": 24.8, "1000 K": 24.9}, "isochoric_specific_heat_at_298_K_J_per_g_K": 0.199, "mean_on_site_force_constant_N_per_m": {"Na": 28, "Ba": 49, "Bi": 54}, "rms_displacement_along_one_axis_at_298_K_Å": {"Na": 0.149, "Ba": 0.12, "Bi": 0.114}, "rms_displacement_along_one_axis_at_0_K_Å": {"Na": 0.075, "Ba": 0.043, "Bi": 0.038}, "rms_displacement_by_axis_at_298_K_Å": {"Na": {"c": 0.144, "perpendicular to c": 0.151}, "Ba": {"c": 0.116, "perpendicular to c": 0.122}, "Bi": {"c": 0.106, "perpendicular to c": 0.117}}}, "ground_state": {"method": "r²SCAN+rVV10", "program": "dft", "energy_above_hull_meV_per_atom": 0, "magnetic_order": "none"}, "notes_on_the_results": {"notes": ["The optical frequencies at Γ are without the shift of the longitudinal modes, which takes none above the highest.", "The zone's boundary is listed only where a wave doubles the cell. The softest mode there has 53% of its kinetic energy on Bi and 45% on Ba, and moves the atoms mostly perpendicular to c. Ba moves furthest."]}, "run_times": {"this_property": ["r²SCAN+rVV10 single point (9 atoms, 288 k-points): 42 s on 4 vCPUs (AMD EPYC).", "r²SCAN+rVV10 single point, 28 runs: from 22 s (9 atoms, 288 k-points) to 75 s (18 atoms, 144 k-points) on 16 vCPUs (AMD EPYC), summing to 21 min.", "r²SCAN DFPT permittivity and Born charges with their ground state (9 atoms, 96 k-points, further k-points of its own for the field's response): 31 s on 16 vCPUs (AMD EPYC).", "phonopy, phonon spectrum and thermal properties from given force constants (9 atoms): 2 s on 4 vCPUs (AMD EPYC).", "phonopy, phonon density of states from given force constants (9 atoms): 2 s on 4 vCPUs (AMD EPYC).", "phonopy, phonon dispersion from given force constants (9 atoms): 2 s on 4 vCPUs (AMD EPYC).", "Together these used 5.8 vCPU-hours."]}}